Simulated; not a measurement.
{"series": "Core levels after adsorption of TaCl5 on Si(100)", "what_changes": "how the surface is ended", "about": "These values are gathered from the members' own records, and the series may have further members that aren't given here. A pair of members is compared in the methods that have both. The methods disagree on it if two put it in opposite orders, each by more than any stated margin, and it's otherwise too close to tell if one is within that margin. Signs are counted likewise. A percentage is null where the mean size is within the margin. Agreement between methods doesn't show that they're right.", "quantities": [{"quantity": "Ta 4f7/2 binding energy from the clean face's vacuum level, in eV", "methods_and_checks": ["Plane-wave PAW DFT in VASP 6.6.1, as the difference of total energies with and without a core hole, corrected on a surface for the hole's periodic images. Each functional takes the same structure, which r²SCAN+rVV10 in our DFT code relaxed, mostly from a learned potential's proposal. Each element's binding energies are tied to one measured line, so the functionals' agreement on their size shows little, and it's their changes between members that test them. The runs have a frozen core, and on our test molecules r²SCAN's 2p shifts of Al, Si, P and S were on average 6 to 7% larger than all-electron PySCF's, by up to 0.6 eV, and some metals' were off by as large a share or more. A small shift whose initial- and final-state parts nearly cancel can be off by a larger one. A member with unlike atoms of an element gives the sort that its note names. Unless the quantity names an element, that atom can be of another element from one member to the next, as the one that binds comes first. Outside metals each face has its own zero, its vacuum level, so a change of binding energy between faces includes that of their potentials, and spectra wouldn't show it as it stands. Members can differ in their site and coverage, and their own records have the known errors."], "members": [{"member": "bare Si(100), with buckled dimers (p(2×2))", "note": "4f7/2 of Ta in TaCl5, bonded to 5 Cl, and to Si of the surface; its own record has a doubt; its sort is unchecked against measurements. Its energy was slow to settle, probably as electrons drifted into a level that the hole pulls down, so every functional's value may include some or all of that transfer.", "r²SCAN": 30.66, "HSE06": 30.68, "PBEsol": 30.17}, {"member": "Si(100)-(2×1), with one F on each dimer atom", "note": "4f7/2 of Ta in TaCl5, bonded to 5 Cl, and to F of the surface; its own record has a doubt; its sort is unchecked against measurements. Its energy was slow to settle, probably as electrons drifted into a level that the hole pulls down, so every functional's value may include some or all of that transfer.", "HSE06": 32.85, "PBEsol": 32.12}, {"member": "Si(100)-(2×1), with one H on each dimer atom", "note": "4f7/2 of Ta in TaCl5, bonded to H and 5 Cl; its own record has a doubt; its sort is unchecked against measurements. Its energy was slow to settle, probably as electrons drifted into a level that the hole pulls down, so every functional's value may include some or all of that transfer. Its values, but for PBEsol's, are from a second start, which stops sooner, with less transfer of electrons, and where a transfer is real the first may be the better.", "PBEsol": 30.97}, {"member": "Si(100)-(2×1), with one NH₂ and one H on each dimer, and every NH₂ on the same side of the row", "note": "4f7/2 of Ta in TaCl5, bonded to 5 Cl, and to N of the surface; its own record has a doubt; its sort is unchecked against measurements. Its energy was slow to settle, probably as electrons drifted into a level that the hole pulls down, so every functional's value may include some or all of that transfer.", "r²SCAN": 30.6, "HSE06": 30.77, "PBEsol": 29.94}, {"member": "Si(100)-(2×1), with one OH and one H on each dimer, and every OH on the same side of the row", "note": "4f7/2 of Ta in TaCl5, bonded to 5 Cl, and to O of the surface; its own record has a doubt; its sort is unchecked against measurements. Its energy was slow to settle, probably as electrons drifted into a level that the hole pulls down, so every functional's value may include some or all of that transfer.", "HSE06": 31.19, "PBEsol": 30.5}]}, {"quantity": "shift from free TaCl5's Ta bonded to 5 Cl, in eV", "methods_and_checks": ["Plane-wave PAW DFT in VASP 6.6.1, as the difference of total energies with and without a core hole, corrected on a surface for the hole's periodic images. Each functional takes the same structure, which r²SCAN+rVV10 in our DFT code relaxed, mostly from a learned potential's proposal. Each element's binding energies are tied to one measured line, so the functionals' agreement on their size shows little, and it's their changes between members that test them. The runs have a frozen core, and on our test molecules r²SCAN's 2p shifts of Al, Si, P and S were on average 6 to 7% larger than all-electron PySCF's, by up to 0.6 eV, and some metals' were off by as large a share or more. A small shift whose initial- and final-state parts nearly cancel can be off by a larger one. A member with unlike atoms of an element gives the sort that its note names. Unless the quantity names an element, that atom can be of another element from one member to the next, as the one that binds comes first. Outside metals each face has its own zero, its vacuum level, so a change of binding energy between faces includes that of their potentials, and spectra wouldn't show it as it stands. Members can differ in their site and coverage, and their own records have the known errors."], "members": [{"member": "bare Si(100), with buckled dimers (p(2×2))", "note": "4f7/2 of Ta in TaCl5, bonded to 5 Cl, and to Si of the surface; counted from free TaCl5's Ta bonded to 5 Cl; its own record has a doubt; its sort is unchecked against measurements. Its energy was slow to settle, probably as electrons drifted into a level that the hole pulls down, so every functional's value may include some or all of that transfer.", "r²SCAN": -3.18, "HSE06": -3.16, "PBEsol": -3.08}, {"member": "Si(100)-(2×1), with one F on each dimer atom", "note": "4f7/2 of Ta in TaCl5, bonded to 5 Cl, and to F of the surface; counted from free TaCl5's Ta bonded to 5 Cl; its own record has a doubt; its sort is unchecked against measurements. Its energy was slow to settle, probably as electrons drifted into a level that the hole pulls down, so every functional's value may include some or all of that transfer.", "HSE06": -0.99}, {"member": "Si(100)-(2×1), with one H on each dimer atom", "note": "4f7/2 of Ta in TaCl5, bonded to H and 5 Cl; counted from free TaCl5's Ta bonded to 5 Cl; its own record has a doubt; its sort is unchecked against measurements. Its energy was slow to settle, probably as electrons drifted into a level that the hole pulls down, so every functional's value may include some or all of that transfer. Its values, but for PBEsol's, are from a second start, which stops sooner, with less transfer of electrons, and where a transfer is real the first may be the better.", "PBEsol": -2.28}, {"member": "Si(100)-(2×1), with one NH₂ and one H on each dimer, and every NH₂ on the same side of the row", "note": "4f7/2 of Ta in TaCl5, bonded to 5 Cl, and to N of the surface; counted from free TaCl5's Ta bonded to 5 Cl; its own record has a doubt; its sort is unchecked against measurements. Its energy was slow to settle, probably as electrons drifted into a level that the hole pulls down, so every functional's value may include some or all of that transfer.", "r²SCAN": -3.24, "HSE06": -3.07, "PBEsol": -3.31}, {"member": "Si(100)-(2×1), with one OH and one H on each dimer, and every OH on the same side of the row", "note": "4f7/2 of Ta in TaCl5, bonded to 5 Cl, and to O of the surface; counted from free TaCl5's Ta bonded to 5 Cl; its own record has a doubt; its sort is unchecked against measurements. Its energy was slow to settle, probably as electrons drifted into a level that the hole pulls down, so every functional's value may include some or all of that transfer.", "r²SCAN": -2.83, "HSE06": -2.65, "PBEsol": -2.75}]}, {"quantity": "Cl 2p3/2 binding energy from the clean face's vacuum level, in eV", "methods_and_checks": ["Plane-wave PAW DFT in VASP 6.6.1, as the difference of total energies with and without a core hole, corrected on a surface for the hole's periodic images. Each functional takes the same structure, which r²SCAN+rVV10 in our DFT code relaxed, mostly from a learned potential's proposal. Each element's binding energies are tied to one measured line, so the functionals' agreement on their size shows little, and it's their changes between members that test them. The runs have a frozen core, and on our test molecules r²SCAN's 2p shifts of Al, Si, P and S were on average 6 to 7% larger than all-electron PySCF's, by up to 0.6 eV, and some metals' were off by as large a share or more. A small shift whose initial- and final-state parts nearly cancel can be off by a larger one. A member with unlike atoms of an element gives the sort that its note names. Unless the quantity names an element, that atom can be of another element from one member to the next, as the one that binds comes first. Outside metals each face has its own zero, its vacuum level, so a change of binding energy between faces includes that of their potentials, and spectra wouldn't show it as it stands. Members can differ in their site and coverage, and their own records have the known errors."], "members": [{"member": "bare Si(100), with buckled dimers (p(2×2))", "note": "2p3/2 of Cl in TaCl5, bonded to Ta, and to Si of the surface; its own record has a doubt; its sort is unchecked against measurements", "r²SCAN": 204.46, "HSE06": 204.48, "PBEsol": 204.36}, {"member": "Si(100)-(2×1), with one F on each dimer atom", "note": "2p3/2 of Cl in TaCl5, bonded to Ta; the mean of 4 at 204.73 and 1 at 205.71 in r²SCAN; its own record has a doubt; its sort is unchecked against measurements. At least one line's energy was slow to settle, probably as electrons drifted into a level that the hole pulls down, so every functional's value may include some or all of that transfer.", "HSE06": 204.99, "PBEsol": 204.88}, {"member": "Si(100)-(2×1), with one H on each dimer atom", "note": "2p3/2 of Cl in TaCl5, bonded to Ta; the mean of 4 at 203.84 and 1 at 204.57 in r²SCAN; its sort is unchecked against measurements", "r²SCAN": 203.98, "HSE06": 204.01, "PBEsol": 203.94}, {"member": "Si(100)-(2×1), with one NH₂ and one H on each dimer, and every NH₂ on the same side of the row", "note": "2p3/2 of Cl in TaCl5, bonded to Ta; its own record has a doubt; its sort is unchecked against measurements. Its energy was slow to settle, probably as electrons drifted into a level that the hole pulls down, so every functional's value may include some or all of that transfer.", "r²SCAN": 203.4, "HSE06": 203.45, "PBEsol": 203.37}, {"member": "Si(100)-(2×1), with one OH and one H on each dimer, and every OH on the same side of the row", "note": "2p3/2 of Cl in TaCl5, bonded to Ta; its sort is unchecked against measurements", "r²SCAN": 203.44, "HSE06": 203.48, "PBEsol": 203.4}]}, {"quantity": "shift from free TaCl5's Cl bonded to Ta, in eV", "methods_and_checks": ["Plane-wave PAW DFT in VASP 6.6.1, as the difference of total energies with and without a core hole, corrected on a surface for the hole's periodic images. Each functional takes the same structure, which r²SCAN+rVV10 in our DFT code relaxed, mostly from a learned potential's proposal. Each element's binding energies are tied to one measured line, so the functionals' agreement on their size shows little, and it's their changes between members that test them. The runs have a frozen core, and on our test molecules r²SCAN's 2p shifts of Al, Si, P and S were on average 6 to 7% larger than all-electron PySCF's, by up to 0.6 eV, and some metals' were off by as large a share or more. A small shift whose initial- and final-state parts nearly cancel can be off by a larger one. A member with unlike atoms of an element gives the sort that its note names. Unless the quantity names an element, that atom can be of another element from one member to the next, as the one that binds comes first. Outside metals each face has its own zero, its vacuum level, so a change of binding energy between faces includes that of their potentials, and spectra wouldn't show it as it stands. Members can differ in their site and coverage, and their own records have the known errors."], "members": [{"member": "bare Si(100), with buckled dimers (p(2×2))", "note": "2p3/2 of Cl in TaCl5, bonded to Ta, and to Si of the surface; counted from free TaCl5's Cl bonded to Ta (the mean of 5 such atoms, at 205.97 eV in r²SCAN, which lie from 205.54 to 206.26); its own record has a doubt; its sort is unchecked against measurements", "r²SCAN": -1.51, "HSE06": -1.52, "PBEsol": -1.61}, {"member": "Si(100)-(2×1), with one F on each dimer atom", "note": "2p3/2 of Cl in TaCl5, bonded to Ta; the mean of 4 at -1.23 and 1 at -0.26 in r²SCAN; counted from free TaCl5's Cl bonded to Ta (the mean of 5 such atoms, at 205.97 eV in r²SCAN, which lie from 205.54 to 206.26); its own record has a doubt; its sort is unchecked against measurements. At least one line's energy was slow to settle, probably as electrons drifted into a level that the hole pulls down, so every functional's value may include some or all of that transfer.", "HSE06": -1.01, "PBEsol": -1.09}, {"member": "Si(100)-(2×1), with one H on each dimer atom", "note": "2p3/2 of Cl in TaCl5, bonded to Ta; the mean of 4 at -2.13 and 1 at -1.39 in r²SCAN; counted from free TaCl5's Cl bonded to Ta (the mean of 5 such atoms, at 205.97 eV in r²SCAN, which lie from 205.54 to 206.26); its sort is unchecked against measurements", "r²SCAN": -1.98, "HSE06": -1.99, "PBEsol": -2.03}, {"member": "Si(100)-(2×1), with one NH₂ and one H on each dimer, and every NH₂ on the same side of the row", "note": "2p3/2 of Cl in TaCl5, bonded to Ta; counted from free TaCl5's Cl bonded to Ta (the mean of 5 such atoms, at 205.97 eV in r²SCAN, which lie from 205.54 to 206.26); its own record has a doubt; its sort is unchecked against measurements. Its energy was slow to settle, probably as electrons drifted into a level that the hole pulls down, so every functional's value may include some or all of that transfer.", "r²SCAN": -2.56, "HSE06": -2.55, "PBEsol": -2.59}, {"member": "Si(100)-(2×1), with one OH and one H on each dimer, and every OH on the same side of the row", "note": "2p3/2 of Cl in TaCl5, bonded to Ta; counted from free TaCl5's Cl bonded to Ta (the mean of 5 such atoms, at 205.97 eV in r²SCAN, which lie from 205.54 to 206.26); its sort is unchecked against measurements", "r²SCAN": -2.53, "HSE06": -2.52, "PBEsol": -2.56}]}]}